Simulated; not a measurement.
{"formula": "Zn2In2Se5", "space_group": "R3m", "property": "relaxed structure and formation energy", "method": {"name": "r²SCAN+rVV10", "program": "dft", "known_error": "On layered crystals in our tests, it missed measured formation enthalpies by 0.08 eV per atom and volumes by 1.9% on average. Its competing phases and elements may have used any of our builds. Put on one zero, their energies agreed within 0.13 meV per atom in nine of ten, but about one magnetic run in fifty ended in another state."}, "notes": ["A learned potential took the relaxation's first steps, and DFT finished it. No distortion of lower symmetry was looked for, except any that an order of spins or orbitals brings, so the crystal may be unstable against one.", "The hull is built from a list of measured and predicted phases of these elements, in the same method. Most of those were relaxed by a learned potential and then loosely by DFT, which in a few left the potential's cell as it was.", "A label such as Zn1 counts that element's sites, in the structure's order.", "The formation energy is relative to hcp Zn, fcc In and trigonal Se.", "Our list of phases has no other structure of this formula, so none was compared."], "caution": "Some of these results are doubtful; see the notes after them.", "values": {"formation_energy_eV_per_atom": -0.686, "energy_above_hull_meV_per_atom": 72, "cohesive_energy_eV_per_atom": 3.15, "band_gap_eV": 0.15, "gap_is_direct": true, "least_direct_gap_eV": 0.15, "density_g_per_cm3": 5.55, "volume_Å3_per_atom": 25.1, "magnetic_order": "none", "dimensions_of_bonding": 2, "is_polar": true, "nearest_neighbours_Å": {"Zn–Se": 2.35, "In–Se": 2.6}, "neighbours": {"Zn1 and Zn2": "4 Se at 2.35 to 2.57 Å [ZnSe₄ tetrahedron]", "In1": "4 Se (3 at 2.60 and 1 at 2.61 Å) [InSe₄ tetrahedron, angles 102 to 116°]", "In2": "6 Se (3 at 2.71 and 3 at 2.80 Å) [InSe₆ octahedron, angles 86 to 96°]", "Se1": "3 In at 2.60 Å", "Se2 and Se5": "1 Zn at 2.35 to 2.57 Å and 3 In at 2.71 to 2.80 Å", "Se3": "3 Zn at 2.49 Å and 1 In at 2.61 Å", "Se4": "3 Zn at 2.43 Å"}, "lowest_mixture_of_other_formulas": [{"formula": "ZnIn2Se4", "space_group": "I-4", "share_of_atoms": 0.778, "formation_energy_eV_per_atom": -0.737, "structure_is_from": "the Materials Project"}, {"formula": "ZnSe", "space_group": "F-43m", "share_of_atoms": 0.222, "formation_energy_eV_per_atom": -0.828, "structure_is_from": "the Materials Project"}], "energy_above_that_mixture_meV_per_atom": 72}, "structure": {"cell": {"a": 4.03, "c": 48.187}, "sites": [["Zn", "3a", 0, 0, 0], ["Zn", "3a", 0, 0, 0.1702], ["In", "3a", 0, 0, 0.406], ["In", "3a", 0, 0, 0.5856], ["Se", "3a", 0, 0, 0.0967], ["Se", "3a", 0, 0, 0.2236], ["Se", "3a", 0, 0, 0.3519], ["Se", "3a", 0, 0, 0.4888], ["Se", "3a", 0, 0, 0.9512]], "relaxed_in": "r²SCAN+rVV10", "before_relaxation": {"source": "a calculated one from the Alexandria database", "space_group": "R3m", "cell": {"a": 4.101, "c": 49.006}, "sites": [["Zn", "3a", 0, 0, 0], ["Zn", "3a", 0, 0, 0.1709], ["In", "3a", 0, 0, 0.4058], ["In", "3a", 0, 0, 0.586], ["Se", "3a", 0, 0, 0.0964], ["Se", "3a", 0, 0, 0.2243], ["Se", "3a", 0, 0, 0.3518], ["Se", "3a", 0, 0, 0.4893], ["Se", "3a", 0, 0, 0.9512]]}}, "notes_on_the_results": {"notes": ["With a gap as narrow as this crystal's, r²SCAN+rVV10 can put the wrong valley lowest, as it does in Ge.", "Through its 4 Se, Zn1 shares corners with 6 Zn (Zn–Se–Zn 108°) and 6 In. Through its 4 Se, Zn2 shares corners with 6 Zn (Zn–Se–Zn 112°) and 3 In. Through its 4 Se, In1 shares corners with 3 Zn and 6 In (In–Se–In 102°). Through its 6 Se, In2 shares edges with 6 In, and corners with 6 Zn.", "The strongest bonds, judged by their lengths, form layers, and the shortest contact between those is Zn–Se at 3.54 Å.", "No moments survive from a start with parallel spins.", "The band gap is direct, at Γ. The valence bands are as high at the zone-boundary point k = (0, 0, 1.5), to within 0.01 eV. Here k is in the reciprocal axes of the conventional cell.", "In r²SCAN+rVV10, a gap as narrow as this crystal's is often half the real one, or less."]}, "run_times": {"relaxation_and_ground_state": ["The learned potential PET-MAD, first guess at the structure, which DFT may not use (9 atoms): 15 s on 4 vCPUs (AMD EPYC).", "r²SCAN+rVV10 single point, 4 runs (9 atoms): from 7 s (64 k-points, light settings) to 13 s (200 k-points) on 4 vCPUs (AMD EPYC), summing to 38 s.", "r²SCAN+rVV10 relaxation, 2 runs (9 atoms, 196 k-points): 9 s (2 steps) and 14 s (8 steps) on 16 vCPUs (AMD EPYC).", "r²SCAN+rVV10 single point with band energies (9 atoms, 121 k-points, bands at 88 k-points): 12 s on 16 vCPUs (AMD EPYC).", "r²SCAN+rVV10 single point with band energies (9 atoms, 121 k-points, bands at 13 k-points): 15 s on 4 vCPUs (AMD EPYC).", "Together these used 14 vCPU-minutes."]}}